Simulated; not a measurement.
{"formula": "SrCaMgSbP", "space_group": "Cmc2_1", "property": "Pockels effect", "method": {"name": "r²SCAN perturbation theory for χ⁽²⁾, the Raman tensors and the Born charges, and r²SCAN+rVV10 finite displacements for the vibrations at Γ, in a clamped cell at 0 K and at low optical frequency", "program": "The DFT code, with our own scripts for combining those by Veithen, Gonze and Ghosez's formula", "known_error": "In our tests on three crystals whose gaps in r²SCAN are under 1.5 eV, CdSe's r was 0.9 times the measured one, GaAs's 1.4 times, and CuCl's had the wrong sign."}, "notes": ["r is in Voigt's notation, with x, y and z along a, b and c. Symmetry gives the entries that aren't listed, and all change sign in the inverted crystal.", "Each largest value is over all polarisations of the light and directions of the field. The field's sense, which isn't given, is the one that makes r positive, and its parts' signs follow that.", "A field E changes the refractive index n by −n³rE/2.", "The values leave out spin–orbit coupling.", "The remaining notes are on the crystal's structure and ground state.", "The gap in r²SCAN+rVV10 is typically 20 to 30% too narrow, by our tests."], "structure": {"cell": {"a": 4.42, "b": 16.774, "c": 7.64}, "sites": [["Sr", "4a", 0, 0.2158, 0], ["Ca", "4a", 0, 0.0372, 0.3718], ["Mg", "4a", 0, 0.4034, 0.2028], ["Sb", "4a", 0, 0.4323, 0.5782], ["P", "4a", 0, 0.1656, 0.6154]], "relaxed_in": "r²SCAN+rVV10", "starting_structure": "a calculated one from the Open Quantum Materials Database"}, "values": {"largest_r_pm_per_V": 2.64, "largest_n3r_pm_per_V": 61.1, "largest_n3r_over_the_permittivity_along_the_field_pm_per_V": 4.03, "of_the_largest_r": {"light_polarised": "along c", "field": "along c", "electrons_part_pm_per_V": 0.53, "ions_part_pm_per_V": 2.11, "clamped_permittivity_along_the_field": 15.2, "vibrations_that_give_most": [{"frequency_cm-1": 174, "part_pm_per_V": 0.83, "kinetic_energy": "76% on Ca and 20% on Sb"}, {"frequency_cm-1": 56, "part_pm_per_V": 0.77, "kinetic_energy": "45% on Sb and 44% on Sr"}, {"frequency_cm-1": 238, "part_pm_per_V": 0.41, "kinetic_energy": "70% on P and 19% on Mg"}]}, "r_pm_per_V": {"r33": 2.64, "r42": -0.83, "r51": 0.63, "r13": 0.39, "r23": 0.02}, "electrons_parts_pm_per_V": {"r33": 0.53, "r42": -0.52, "r51": 0.47, "r13": 0.48, "r23": -0.55}, "ions_parts_pm_per_V": {"r33": 2.11, "r42": -0.3, "r51": 0.15, "r13": -0.09, "r23": 0.58}, "refractive_indices_for_light_polarised": {"along a": 2.822, "along b": 2.771, "along c": 2.848}}, "ground_state": {"method": "r²SCAN+rVV10", "program": "dft", "energy_above_hull_meV_per_atom": 15, "magnetic_order": "none"}, "notes_on_the_results": {"notes": ["The electrons' response keeps r²SCAN's own gap, which is about 1.2 eV on its k-mesh, though a mesh can miss the band edges. The cell is clamped, as above its acoustic resonances, so the part that a piezoelectric strain adds is left out.", "The product n³r is largest for about the same light and field as r.", "The ratio of n³r to the clamped permittivity along the field is largest for about the same light and field as r."]}, "run_times": {"this_property": ["r²SCAN DFPT Raman tensors and χ⁽²⁾ with their ground state (10 atoms, 75 k-points, 600-point k-mesh for the density and further k-points of its own for the field's response): 8.2 min on 16 vCPUs (Intel Xeon).", "r²SCAN+rVV10 finite-difference Γ-point phonons with their ground state (10 atoms, 80 k-points): 89 s on 16 vCPUs (AMD EPYC).", "r²SCAN DFPT permittivity and Born charges with their ground state (10 atoms, 80 k-points, further k-points of its own for the field's response): 38 s on 16 vCPUs (AMD EPYC).", "Together these used 2.8 vCPU-hours."]}}